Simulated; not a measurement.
{"formula": "C9H10N2OS", "space_group": "P2_1", "property": "relaxed structure and formation energy", "method": {"name": "r²SCAN+rVV10", "program": "dft", "known_error": "On molecular and organic crystals with hydrogen in our tests, none with a Hubbard U, it put 14 formation energies 0.1 eV per atom below their measured enthalpies, and made volumes 5% too small, on average. Its competing phases and elements may have used any of our builds. Put on one zero, their energies agreed within 0.13 meV per atom in nine of ten, but about one magnetic run in fifty ended in another state."}, "notes": ["The hull is built from a list of measured and predicted phases of these elements, in the same method. Most of those were relaxed by a learned potential and then loosely by DFT, which in a few left the potential's cell as it was.", "The formation energy leaves out zero-point energy, which matters with so much hydrogen.", "The cohesive energy is relative to free atoms, and not to free molecules.", "An organic compound can lie far above the hull and still keep, since its bonds change only over high barriers.", "The groups are judged by their atoms' distances, and leave out bonds to metals.", "A label such as C1 counts that element's sites, in the structure's order.", "The formation energy is relative to graphite, H₂ molecules, O₂ molecules, N₂ molecules and orthorhombic S₈.", "Our list of phases has no other structure of this formula, so none was compared.", "In a crystal of molecules, the gap in r²SCAN+rVV10 was typically 35 to 45% narrower than by G₀W₀ in our tests."], "values": {"formation_energy_eV_per_atom": -0.016, "energy_above_hull_meV_per_atom": 304, "cohesive_energy_eV_per_atom": 4.72, "band_gap_eV": 2.84, "gap_is_direct": true, "least_direct_gap_eV": 2.84, "density_g_per_cm3": 1.43, "volume_Å3_per_atom": 9.8, "magnetic_order": "none", "covalent_groups_of_non_metals_per_formula_unit": {"C9H10N2OS": 1}, "dimensions_of_bonding": 0, "is_polar": true, "nearest_neighbours_Å": {"C–H": 1.08, "C–N": 1.17, "C–C": 1.38, "O–S": 1.46}, "neighbours": {"C1, C2 and C5": "1 H at 1.08 to 1.09 Å and 2 C at 1.38 to 1.41 Å (C–C–C 118 to 120°)", "C3": "1 N at 1.17 Å and 1 C at 1.39 Å (N–C–C 178°)", "C4": "1 N at 1.35 Å and 2 C at 1.41 and 1.45 Å", "C6": "2 C at 1.39 and 1.45 Å (123° apart) and 1 S at 1.70 Å", "C7 and C9": "3 H at 1.09 Å and 1 S at 1.75 to 1.77 Å", "C8": "1 H at 1.09 Å, 1 N at 1.33 Å and 1 C at 1.38 Å (N–C–C 124°)", "H1, H2, H3, H4, H5, H6, H7, H8, H9 and H10": "1 C at 1.08 to 1.09 Å", "O": "1 S at 1.46 Å", "N1": "1 C at 1.17 Å", "N2": "2 C at 1.33 and 1.35 Å (118° apart)", "S": "1 O at 1.46 Å and 3 C (1 at 1.70, 1 at 1.75 and 1 at 1.77 Å)"}, "lowest_mixture_of_other_formulas": [{"formula": "(NH4)2S", "space_group": "Fm-3m", "share_of_atoms": 0.478, "formation_energy_eV_per_atom": -0.377, "structure_is_from": "OQMD"}, {"formula": "C", "share_of_atoms": 0.391}, {"formula": "H2O", "space_group": "R-3", "share_of_atoms": 0.13, "formation_energy_eV_per_atom": -1.067, "structure_is_from": "the Materials Project"}], "energy_above_that_mixture_meV_per_atom": 304}, "measured": ["Measured at 100 K: a = 6.963 Å, b = 5.110 Å, c = 13.572 Å and β = 104.69° (Banert et al., Chemical Communications, 2010; COD 7111638). The relaxed volume is 3.5% smaller. In the measured cell, the relaxed fractional coordinates put every atom but H within 0.09 Å of its measured place, and every H within 0.26 Å. A measured place of H is often rough, above all where it was found with X-rays, which hardly see H and put it too near the atom that it is bonded to.", "Measured: volume 10.15 Å³/atom (100 K, diffraction)."], "structure": {"cell": {"a": 6.873, "b": 5.055, "c": 13.423, "beta": 104.83}, "sites": [["C", "2a", 0.0007, 0, 0.3019], ["C", "2a", 0.0085, 0.1596, 0.3863], ["C", "2a", 0.016, 0.6164, 0.1369], ["C", "2a", 0.1826, 0.9039, 0.2858], ["C", "2a", 0.1942, 0.2228, 0.4529], ["C", "2a", 0.1862, 0.7362, 0.1987], ["C", "2a", 0.3518, 0.4954, 0.0558], ["C", "2a", 0.3651, 0.1219, 0.4302], ["C", "2a", 0.4237, -0.0031, 0.7406], ["H", "2a", 0.129, 0.738, 0.5995], ["H", "2a", 0.1415, 0.4545, 0.7525], ["H", "2a", 0.2058, 0.3475, 0.5197], ["H", "2a", 0.2505, 0.6089, -0.0049], ["H", "2a", 0.287, 0.3076, 0.0705], ["H", "2a", 0.2899, 0.9729, 0.7693], ["H", "2a", 0.3929, 0.1077, 0.6688], ["H", "2a", 0.4965, 0.4651, 0.0382], ["H", "2a", 0.513, 0.1669, 0.4796], ["H", "2a", 0.4936, 0.8062, 0.7345], ["O", "2a", 0.4882, 0.435, 0.8478], ["N", "2a", 0.1281, 0.0131, 0.9129], ["N", "2a", 0.3624, 0.9659, 0.3496], ["S", "2a", 0.4079, 0.6929, 0.167]], "relaxed_in": "r²SCAN+rVV10", "before_relaxation": {"source": "a measured one from the Crystallography Open Database", "space_group": "P2_1", "cell": {"a": 6.963, "b": 5.11, "c": 13.572, "beta": 104.69}, "sites": [["C", "2a", 0.001, 0, 0.2995], ["C", "2a", 0.0059, 0.1532, 0.3832], ["C", "2a", 0.0159, 0.6222, 0.1361], ["C", "2a", 0.1808, 0.9031, 0.285], ["C", "2a", 0.1864, 0.2114, 0.4505], ["C", "2a", 0.1861, 0.7392, 0.1983], ["C", "2a", 0.3501, 0.505, 0.0562], ["C", "2a", 0.3555, 0.112, 0.4299], ["C", "2a", 0.4314, 0.0022, 0.7424], ["H", "2a", 0.1114, 0.7176, 0.6053], ["H", "2a", 0.1189, 0.4611, 0.7467], ["H", "2a", 0.1929, 0.3144, 0.5078], ["H", "2a", 0.2548, 0.5936, 0.0031], ["H", "2a", 0.2966, 0.3401, 0.0702], ["H", "2a", 0.309, 0.982, 0.762], ["H", "2a", 0.4056, 0.0846, 0.6768], ["H", "2a", 0.4696, 0.4757, 0.0348], ["H", "2a", 0.4768, 0.1534, 0.4745], ["H", "2a", 0.4899, 0.8334, 0.7392], ["O", "2a", 0.4928, 0.437, 0.8469], ["N", "2a", 0.1262, 0.0242, 0.9119], ["N", "2a", 0.3568, 0.9593, 0.3499], ["S", "2a", 0.4038, 0.6984, 0.1668]]}}, "notes_on_the_results": {"notes": ["DFT reaches this structure both by itself and after a learned potential has taken the relaxation's first steps. No distortion of lower symmetry was looked for, except any that an order of spins or orbitals brings, so the crystal may be unstable against one.", "The strongest bonds, judged by their lengths, form separate C₉H₁₀ON₂S groups, and the shortest contact between those is H–H at 2.37 Å. Between atoms other than H it is C–O at 3.16 Å.", "No moments survive from a start with parallel spins.", "The band gap is direct, at Γ. The conduction bands are as low at the zone-boundary point k = (0, 0, 0.5), to within 0.01 eV. Here k is in the reciprocal axes of the conventional cell."]}, "run_times": {"relaxation_and_ground_state": ["The learned potential PET-MAD, first guess at the structure, which DFT may not use (46 atoms): 51 s on 4 vCPUs (AMD EPYC).", "r²SCAN+rVV10 single point, 2 runs (46 atoms, 24 k-points, spin-polarised): 14 to 15 s each on 16 vCPUs (AMD EPYC).", "r²SCAN+rVV10 relaxation, 4 runs (46 atoms): from 17 s (12 k-points, 10 steps) to 27 s (24 k-points, 13 steps) on 16 vCPUs, summing to 81 s.", "r²SCAN+rVV10 single point with band energies, 2 runs (46 atoms, 24 k-points): 11 s (bands at 19 k-points) and 21 s (bands at 72 k-points) on 16 vCPUs (AMD EPYC).", "Together these used 41 vCPU-minutes."]}}